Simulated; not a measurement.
{"formula": "Sr2CoO2Br2", "space_group": "I4/mmm", "property": "band gap and magnetic moments under pressure", "method": {"name": "r²SCAN+U+rVV10 (U = 2.3 eV on Co), from cells of slightly less and more volume with the shape and atoms relaxed, at 0 K", "program": "dft", "known_error": "In our tests of r²SCAN on nine mostly stiff crystals without moments, the gap's dE/d ln V was on average 1.0 eV from the measured one and its dE/dP 7 meV per GPa, though a soft crystal's error per GPa can be many times that, and those tests say nothing of a magnet's slopes."}, "notes": ["The remaining notes are on the crystal's structure and ground state.", "In our tests on oxides, the gap in r²SCAN with a U missed measured ones by 0.5 eV on average, and was about as often too wide as too narrow.", "r²SCAN+U+rVV10 can choose the wrong magnetic order, or give one to a crystal that really has none."], "caution": "Some of these results are doubtful; see the notes after them.", "values": {"gap_slope_with_pressure_meV_per_GPa": -10.3, "gap_slope_with_log_volume_eV": 0.4, "least_direct_gap_slope_with_log_volume_eV": 0.34, "log_moment_slope_with_log_volume": 0.02, "hydrostatic_bulk_modulus_GPa": 39.0}, "structure": {"cell": {"a": 4.075, "c": 16.321}, "sites": [["Sr", "4e", 0, 0, 0.401], ["Co", "2a", 0, 0, 0], ["O", "4c", 0, 0.5, 0], ["Br", "4e", 0, 0, 0.1777]], "relaxed_in": "r²SCAN+U+rVV10 (U = 2.3 eV on Co)", "starting_structure": "a calculated one from the Materials Project"}, "ground_state": {"method": "r²SCAN+U+rVV10", "program": "dft", "energy_above_hull_meV_per_atom": 0, "band_gap_eV": 2.88, "magnetic_order": "antiferromagnetic"}, "notes_on_the_results": {"notes": ["With 2% less and more volume (steps of 0.02 in ln V), and the shape and atoms relaxed, in the same magnetic order, the pressure changes by +0.88 and −0.68 GPa, which is a bulk modulus of 39.0 GPa. Each 1% of volume changes a by 0.07% and c by 0.86%.", "The r²SCAN+U+rVV10 gap changes by −8 meV when squeezed and by +8 meV when stretched, so dE/d ln V is 0.40 eV and dE/dP is −10.3 meV per GPa.", "The least direct gap changes by −7 meV when squeezed and by +7 meV when stretched, so its dE/d ln V is 0.34 eV and its dE/dP is −8.6 meV per GPa.", "The integral of the spin density's size, which is 0.40 μB per atom, changes by −0.03% when squeezed and by +0.03% when stretched, so d ln m/d ln V is 0.02.", "A slope of under 1 eV in the volume is within the method's error, so even its sign is unsure.", "The remaining notes are on the crystal's structure and ground state.", "The crystal's strongest bonds, judged by their lengths, formed layers before its relaxation, and now form a three-dimensional network."]}, "run_times": {"this_property": ["r²SCAN+U+rVV10 relaxation in a fixed cell, 8 runs (14 atoms, 160 k-points, spin-polarised): from 18 s (2 steps) to 32 s (4 steps) on 16 vCPUs (AMD EPYC), summing to 2.9 min.", "r²SCAN+U+rVV10 single point with band energies, 3 runs (14 atoms, 160 k-points, bands at 52 k-points, spin-polarised): 19 to 31 s each on 16 vCPUs (AMD EPYC), summing to 70 s.", "Together these used 65 vCPU-minutes."]}}